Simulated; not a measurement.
{"formula": "Ba7CuFe6F34", "space_group": "C2/m", "property": "magnetic ordering temperature, exchange couplings and magnons", "method": {"name": "r²SCAN+U (U = 3 eV on Cu and 2.5 eV on Fe) fit to collinear orders' energies, with a classical Monte Carlo", "program": "The DFT code and UppASD 6.0.2", "known_error": "On oxides and fluorides with a U it was mostly too low, and came within a quarter of the measured ordering temperature for 7 of 9 in our first test but only 1 of 11 in a second, where it gave 0.1 to 2 times the measured one, and it was far too high for a ferromagnetic iodide."}, "notes": ["These values belong to the calculated collinear order, which may well not be the real one, and another order would have others.", "The couplings are from the energies of collinear orders, with the relaxed crystal held. 12 runs were made, in cells of up to 96 atoms. The k-meshes have 9 to 12 points.", "The Curie–Weiss temperature is much rougher than an ordering temperature, and can have the wrong sign where couplings compete.", "With a U the couplings and magnons may still be too strong. Classical spins order too low, which can hide that in the temperature.", "An element's sites are numbered as they come in the structure.", "The remaining notes are on the crystal's structure and ground state.", "In our tests on five chlorides and bromides, the gap in r²SCAN with a U was up to 1.5 eV too narrow. We have tested no fluoride, whose gap may be several eV too narrow.", "r²SCAN+U can choose the wrong magnetic order, or give one to a crystal that really has none.", "Where Cu is beyond divalent, the gap and the moments can be false: r²SCAN with a U gave both to LaCuO₃, whose films are paramagnetic metals (Wang et al., arXiv:2504.07369, 2025)."], "caution": "The crystal's structure or ground state is in some doubt; see the notes after the results.", "values": {"curie_temperature_K": null}, "structure": {"cell": {"a": 17.011, "b": 11.371, "c": 7.683, "beta": 101.61}, "sites": [["Ba", "2a", 0, 0, 0], ["Ba", "4i", 0.2641, 0, 0.1308], ["Ba", "8j", 0.1406, 0.2994, 0.3001], ["Cu", "2d", 0, 0.5, 0.5], ["Fe", "4i", 0.1743, 0, 0.5414], ["Fe", "8j", 0.1097, 0.2438, 0.8004], ["F", "4i", 0.1131, 0, 0.303], ["F", "4i", 0.2542, 0, 0.7611], ["F", "4i", 0.441, 0, 0.6788], ["F", "8j", -0.0002, 0.2052, 0.2016], ["F", "8j", 0.0848, 0.3633, 0.6132], ["F", "8j", 0.1087, 0.1238, 0.6118], ["F", "8j", 0.1196, 0.3689, 0.9702], ["F", "8j", 0.1339, 0.1306, 0.9959], ["F", "8j", 0.2219, 0.2603, 0.8046], ["F", "8j", 0.2392, 0.1183, 0.4546]], "relaxed_in": "r²SCAN+U (U = 3 eV on Cu and 2.5 eV on Fe)", "starting_structure": "a measured one from the Crystallography Open Database"}, "ground_state": {"method": "r²SCAN+U", "program": "dft", "energy_above_hull_meV_per_atom": 0, "magnetic_order": "ferrimagnetic", "kind_of_order_is_decided_in_this_method": false}, "notes_on_the_results": {"notes": ["Without a U, this fit gave KCuF₃ five times its measured temperature, so with spins on Cu none of the figures below is given as a value.", "They are fitted to E = −Σ J e·e over pairs of unit vectors, so a positive J favours parallel spins. There are 7 couplings, out to 5.6 Å, which take in those of longer bonds. Of the couplings, 4 are too small to tell from none, and taken as none. The fit misses the energies by 0.10 meV per spin, where those energies span 24 meV per spin. The spins are Cu 1.0, Fe1 5.0 and Fe2 5.0 μB, by the orders' net moments.", "The chief couplings in meV, each with the first atom's number of such neighbours and how their spins lie: Fe1–Fe2 −16.9 (2 at 3.71 Å, opposed); Cu–Fe2 −4.2 (4 at 3.94 Å, opposed); Fe2–Fe2 −0.5 (1 at 5.55 Å, parallel).", "All of one atom's couplings add up to: Cu +17.0, Fe1 +33.9, Fe2 +20.7 meV. In such a sum each counts as positive where it favours this order. In the model, parallel spins lie 24 meV per spin above this order, with the structure held.", "In the model this order is stable against every small turn, so no spiral, canting or other order lies lower.", "In a classical Monte Carlo (UppASD) it orders at 3.2 K, against 97 K in mean field. Its couplings of over a twentieth of the strongest join the spins only into chains. The Monte Carlo's figure then rests on what little holds the order together, and on the shape of the sample that was simulated, so it isn't given as a value. Whether and where the real crystal orders would also depend on quantum fluctuations and on the anisotropy, which is left out. The Curie–Weiss temperature is −93 K. In a ferrimagnet the Curie–Weiss temperature describes only the susceptibility far above the transition, and says little about the transition itself.", "Magnons, by UppASD's linear spin-wave theory without anisotropy: their band is 33 meV wide, and some spins twist almost freely, at least in one direction, so no stiffness is given for the long waves.", "With the same couplings, quantum spins that all had one S would have mean-field and Curie–Weiss temperatures (S + 1)/S times as large as these classical ones. But the model's moments differ in size, and if the real spins do too, no such factor holds.", "The remaining notes are on the crystal's structure and ground state.", "The magnetic order is undecided, since the lowest states are too close to rank with confidence."]}, "run_times": {"this_property": ["r²SCAN+U single point, 12 runs (spin-polarised): from 23 s (48 atoms, 12 k-points) to 60 s (96 atoms, 9 k-points) on 16 vCPUs (AMD EPYC), summing to 7.2 min.", "UppASD, classical Heisenberg Monte Carlo temperature scan with the model's ground state and spin waves (7 spins and 10 couplings per cell, supercells of some thousands of spins): 37 s on 16 vCPUs (AMD EPYC).", "Together these used 2.1 vCPU-hours."]}}